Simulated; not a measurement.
{"formula": "ZrTiN", "space_group": "Pmmn", "property": "orbital make-up of the electronic states", "method": {"name": "r²SCAN, with Löwdin's projections of the states", "program": "our DFT code", "known_error": "In our tests on 61 crystals, our DFT code and VASP agreed within 0.05 eV on a centre and 1 point on a share nine times in ten, but another choice of orbitals often changes a share by 10 to 60% of itself, and typically moves a centre by 0.1 eV, or by 0.3 for an early metal's d and 0.7 for a metal's p."}, "notes": ["Our DFT code projects the states on free atoms' orbitals, made orthogonal by Löwdin's method, and our own script averages over energy, so counts and shares are approximate.", "A shell's centre is the mean energy of the middle 80% of its filled states, over all its element's atoms, and its marks are the means around their 10% and 90% points. Its count includes its share of the bonds, so a formally empty shell has one too.", "What a shell has below the lowest energy that is counted, as in the 2s bands of N, O and F, is left out, so its count can be short.", "Energies are from the Fermi level, and states are counted down to −12 eV. A shell may have gaps between its marks, so its centre is a mean and needn't be a level. Weight in a distant band can pull a mark far out, and the centre too.", "Densities of states are of both spins, and are converged to about 5%, except beside narrow peaks and in dips. Those at the Fermi level are averaged over about 0.1 eV, so beside a steep edge they take in its tail.", "The rest of the states lies in shells that aren't named, such as most elements' outer s, or in no orbital, as between the atoms. Most metals' empty p shells aren't projected on, so their neighbours' counts and shares take in part of that weight."], "structure": {"origin_choice": 2, "cell": {"a": 3.187, "b": 4.108, "c": 6.624}, "sites": [["Zr", "2a", 0.25, 0.25, 0.1428], ["Ti", "2a", 0.25, 0.25, 0.5945], ["N", "2b", 0.25, 0.75, 0.6163]], "relaxed_in": "r²SCAN", "starting_structure": "a calculated one from the Alexandria database"}, "values": {"filled_shells": {"Zr 4d": {"electrons_per_atom": 2.9, "centre_eV": -1.67, "lower_mark_eV": -5.4, "upper_mark_eV": -0.2}, "Ti 3d": {"electrons_per_atom": 2.6, "centre_eV": -2.69, "lower_mark_eV": -6.0, "upper_mark_eV": -0.4}, "N 2p": {"electrons_per_atom": 4.1, "centre_eV": -5.36, "lower_mark_eV": -6.5, "upper_mark_eV": -4.2}}, "states_at_the_fermi_level_per_eV_per_atom": 0.61, "mean_states_per_eV_per_atom_in_ranges_from_the_fermi_level": {"−1.5 to 0 eV": 0.69, "−0.3 to 0 eV": 0.88, "0 to 0.3 eV": 0.59, "0 to 1.5 eV": 0.62}, "shares_at_the_fermi_level_percent": {"Zr 4d": 52, "Ti 3d": 37, "N 2p": 4, "the rest": 6}, "states_at_the_fermi_level_per_eV_per_atom_of_its_element": {"Zr 4d": 0.96, "Ti 3d": 0.68, "N 2p": 0.076}}, "ground_state": {"method": "r²SCAN", "program": "our DFT code", "energy_above_hull_meV_per_atom": 73, "magnetic_order": "none"}, "notes_on_the_results": {"notes": ["Within 1.5 eV of the Fermi level the density of states, per eV and atom and averaged over about 0.1 eV, is highest (1.08) at the upper end of that range. Within 1.5 eV of the Fermi level it is lowest (0.29) at −0.55 eV."]}, "run_times": {"this_property": ["Our DFT code, r²SCAN single point with density of states (6 atoms, 594 k-points, 3,360-point k-mesh for the density of states): 9 s on 16 vCPUs (AMD EPYC)."]}}